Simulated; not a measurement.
{"material": "amorphous SiO₂/largely crystalline HfO₂ with an oxide layer of Th, at 10.9×10¹⁴ cations/cm²", "family": "thinner and thicker dipole layers between amorphous silica and largely crystalline hafnia", "design": {"dopant": "Th", "codopant": null, "share": 50, "cations": 12}, "added_cations_1e14_per_cm2": {"Th": 10.88}, "method": "Learned potentials made this structure. NEP89 quenched the two films, and PET-MAD relaxed them, and then, with every mass set to 25 u, melted the middle of the stack at 5000 K, held it at 3200 K for 4.5 ps, cooled it to 1400 K in 9 ps and then to 100 K, and relaxed it. r²SCAN at 500 eV (PAW, Γ point, dipole correction) then relaxed it for up to 12 steps, towards 0.12 eV/Å. Atoms tagged 0 stayed where the potentials put them, and those tagged 2 moved as one body. The undoped stacks' and crystalline oxides' values were calculated beforehand in the DFT code, with the same PAW files. A threshold shift is the vacuum step of a blank, which is the same stack with a layer of HfO₂, less this stack's. The blank's layer has as many cations as this one. What HSE06 adds to the blank is taken from a blank with eight. No cell was tested for whether bonds still join the silica to the hafnia.", "check_against_measurements": "At this dose the method failed its check. With La, Al and Y, mean shifts from the blank were 0.37 V off, where predicting no shift gives 0.29, though the three came out in the measured order. From the stack with no layer, which wasn't the check's zero, they were 0.20 V off. The measured values were interpolated or scaled from other doses, and the other elements and quantities are unchecked at this one. No measured shift was compared for Th.", "limits": "There is no silicon channel, gate metal or fixed charge, and the layer was put at the interface by hand. The potentials have no explicit long-range electrostatics. PET-MAD's energies favour large dipoles more than r²SCAN's do, so it probably exaggerates differences between layers. The slab's free faces can set its gap. The melt's height is fixed by an assumed volume for each oxide, which the added thickness mostly repeats.", "note": "This is one small glass. Its step scatters from glass to glass by 0.6 to 1.2 V, depending on the layer, so only the mean of many is a prediction. A state's shares are as the DFT code divides it among the atoms, and another division would give other shares.", "zero_of_the_shifts": "The blank only adds HfO₂ to HfO₂, which should shift nothing, yet its vacuum step lies 0.41 ± 0.05 V from that of the stack with no layer, for an unknown cause. So the zero of these shifts is unsure by about that much, and those from the blank were mostly more negative than the measured ones.", "threshold_shift_of_all_cells_V": {"mean": -0.515, "standard_error": 0.069, "cells": 127, "mean_from_the_stack_with_no_layer": -0.105}, "r2SCAN": {"vacuum_step_hafnia_less_silica_eV": -1.799, "slab_gap_eV": 4.047, "highest_filled_state_shares": {"Si": 0.0, "O": 0.93, "Hf": 0.01, "Th": 0.06}, "lowest_empty_state_shares": {"Si": 0.0, "O": 0.4, "Hf": 0.26, "Th": 0.33}, "threshold_shift_V": -0.451, "largest_force_left_eV_per_angstrom": 0.436, "dopants": {"Th": {"effective_coordination_number": 5.88, "oxygen_bond_angstrom": 2.353, "share_of_its_oxygens_on_Si": 0.36, "share_of_its_oxygens_on_Hf": 0.43}}, "Si_O_Si_bridges": 41, "oxygens_on_one_Si": 14, "O_O_bonds": 0}, "structure_from_the_learned_potentials": {"cell_angstrom": [10.5, 10.5, 31.0], "elements": "Si O O O O Si Si O O O Si O Si O O Si Si O Si Si O O O O O O O Si O O Si O O O O O O O Si O Si Si O O Si O Si O O O O Si O O O O Si O O O Si O O Si O O Si O O Si Si Si O Hf Hf O O O O O O O O Hf O Hf O O O O O Hf O Hf O Hf O O O O O Hf Hf O O Hf Hf O O O O O Hf Hf O O O O Hf Hf O O O O Hf Hf O O O O Hf Hf O O Hf Hf O Hf Hf O O O Hf O O O Th O Th O Th O O O Th O O O Th Th O Th O O Th O O O O O Th O O O Th Th O Th O O", "tags": "000001011011011100101010101100101100001101100101011011011110000110100100221222121111112221212121122121112212111222111122122112111222222112212211111111111111111111111111111111111111", "positions_angstrom": [[2.89, 8.423, 5.646], [7.888, 6.806, 5.994], [8.286, 2.009, 6.972], [9.665, 8.575, 5.498], [4.387, 8.602, 5.07], [6.985, 10.171, 13.633], [6.776, 9.222, 8.527], [4.25, 3.614, 9.564], [9.478, 6.59, 13.261], [8.072, 8.752, 7.663], [10.475, 6.476, 14.526], [9.66, 5.993, 10.66], [1.938, 3.24, 6.713], [7.211, 10.455, 9.461], [3.824, 6.474, 14.968], [8.608, 5.218, 9.694], [1.843, 8.073, 8.187], [3.144, 2.26, 6.233], [7.106, 4.528, 15.746], [1.388, 6.0, 6.188], [6.486, 10.274, 12.06], [4.971, 0.527, 5.48], [2.101, 9.313, 12.355], [1.742, 9.541, 5.288], [7.113, 5.683, 10.103], [8.966, 5.626, 8.182], [5.933, 1.939, 10.439], [9.23, 2.752, 11.301], [0.643, 9.047, 7.646], [0.4, 2.81, 6.408], [0.795, 1.19, 9.779], [2.182, 4.626, 5.95], [2.034, 8.107, 9.795], [9.558, 3.477, 12.679], [7.006, 9.18, 5.235], [5.868, 2.868, 5.925], [1.496, 6.551, 7.719], [10.315, 5.756, 5.89], [1.331, 8.94, 11.021], [6.191, 8.081, 9.513], [8.16, 8.385, 6.069], [6.953, 0.747, 10.847], [5.983, 3.592, 16.516], [10.125, 0.452, 6.018], [8.85, 5.644, 6.559], [0.202, 2.135, 10.959], [0.329, 9.528, 6.108], [2.359, 1.648, 9.808], [4.987, 1.571, 7.984], [8.277, 1.466, 11.385], [10.458, 8.272, 11.627], [9.874, 1.693, 6.99], [0.681, 10.192, 10.251], [5.357, 6.758, 11.701], [2.157, 7.042, 5.21], [8.452, 3.643, 15.638], [6.575, 7.093, 10.727], [8.77, 3.651, 10.032], [0.895, 5.164, 14.499], [5.635, 9.435, 7.4], [4.702, 1.822, 6.392], [6.578, 3.609, 8.286], [3.113, 8.473, 7.263], [9.347, 7.13, 11.758], [1.611, 5.973, 21.808], [1.97, 3.516, 8.298], [2.671, 3.28, 9.738], [10.328, 1.296, 8.474], [8.047, 4.34, 6.094], [5.471, 2.685, 9.081], [7.188, 3.207, 6.816], [5.518, 9.542, 5.787], [3.49, 2.169, 24.102], [10.489, 0.698, 25.495], [8.692, 7.47, 20.46], [6.985, 2.168, 24.107], [5.234, 4.656, 25.872], [5.24, 7.097, 25.923], [7.34, 5.63, 16.97], [5.241, 9.905, 25.868], [9.497, 6.588, 15.816], [8.739, 6.046, 21.951], [8.666, 8.794, 22.209], [3.578, 10.007, 21.783], [6.762, 8.764, 14.41], [10.447, 4.803, 21.744], [10.486, 4.696, 23.915], [10.484, 7.42, 24.11], [10.495, 9.947, 23.911], [1.75, 0.739, 22.001], [1.742, 9.902, 25.866], [5.309, 7.218, 19.546], [3.487, 4.697, 23.916], [3.301, 4.848, 21.856], [10.487, 2.171, 24.109], [7.211, 4.686, 21.844], [1.857, 8.748, 22.077], [3.488, 7.417, 24.112], [8.735, 4.656, 25.87], [1.662, 6.176, 17.758], [6.992, 7.416, 24.104], [1.779, 2.131, 20.539], [6.528, 4.295, 18.529], [10.294, 6.018, 19.975], [1.742, 1.844, 25.918], [3.49, 0.698, 25.493], [5.17, 2.244, 20.774], [8.734, 7.1, 25.93], [3.594, 0.941, 20.195], [2.805, 3.153, 15.541], [1.81, 2.226, 18.392], [3.494, 9.942, 23.911], [6.988, 5.95, 25.499], [8.736, 3.286, 24.397], [3.401, 3.518, 20.331], [3.93, 6.378, 20.773], [8.547, 3.853, 18.598], [1.694, 3.482, 22.253], [6.987, 0.7, 25.498], [8.737, 8.536, 24.395], [1.889, 8.929, 18.109], [1.735, 4.652, 25.871], [8.742, 9.909, 25.863], [5.242, 8.808, 22.312], [8.936, 2.108, 19.907], [1.737, 8.533, 24.394], [6.894, 8.495, 20.209], [8.689, 0.747, 21.471], [8.783, 3.519, 22.274], [5.235, 1.849, 25.925], [5.237, 3.288, 24.397], [5.241, 8.534, 24.396], [1.731, 7.094, 25.924], [6.988, 9.946, 23.914], [10.483, 5.948, 25.5], [6.884, 10.002, 21.736], [0.037, 3.323, 20.307], [1.738, 3.286, 24.395], [3.485, 5.948, 25.502], [5.304, 2.616, 18.715], [8.736, 1.849, 25.924], [6.989, 4.694, 23.916], [10.465, 10.124, 21.723], [5.239, 3.849, 22.207], [0.259, 0.78, 19.97], [6.92, 10.293, 17.021], [1.815, 7.479, 20.009], [4.059, 1.231, 16.829], [3.835, 1.425, 14.588], [6.588, 5.173, 14.377], [0.554, 10.032, 14.034], [2.272, 9.964, 15.528], [7.027, 3.201, 20.434], [0.974, 7.766, 14.687], [7.668, 8.202, 16.44], [8.731, 7.346, 18.387], [9.529, 9.536, 16.316], [4.866, 5.45, 18.443], [2.69, 7.73, 16.292], [3.468, 3.475, 17.549], [10.344, 8.676, 20.291], [8.285, 1.384, 15.862], [6.434, 0.651, 20.032], [3.867, 3.363, 13.227], [4.707, 5.413, 13.306], [5.237, 0.861, 22.224], [1.826, 1.347, 13.458], [7.862, 7.722, 11.526], [0.032, 1.304, 15.591], [6.161, 0.876, 14.417], [5.11, 10.457, 18.331], [3.949, 8.839, 20.003], [9.071, 1.306, 18.093], [2.133, 4.083, 11.018], [1.316, 3.475, 13.054], [0.665, 0.309, 17.573], [6.858, 5.844, 20.125], [9.854, 5.451, 17.749], [5.246, 8.15, 17.718], [8.576, 0.083, 13.867]]}, "structure_after_r2SCAN": {"cell_angstrom": [10.5, 10.5, 31.0], "elements": "Si O O O O Si Si O O O Si O Si O O Si Si O Si Si O O O O O O O Si O O Si O O O O O O O Si O Si Si O O Si O Si O O O O Si O O O O Si O O O Si O O Si O O Si O O Si Si Si O Hf Hf O O O O O O O O Hf O Hf O O O O O Hf O Hf O Hf O O O O O Hf Hf O O Hf Hf O O O O O Hf Hf O O O O Hf Hf O O O O Hf Hf O O O O Hf Hf O O Hf Hf O Hf Hf O O O Hf O O O Th O Th O Th O O O Th O O O Th Th O Th O O Th O O O O O Th O O O Th Th O Th O O", "tags": "000001011011011100101010101100101100001101100101011011011110000110100100221222121111112221212121122121112212111222111122122112111222222112212211111111111111111111111111111111111111", "positions_angstrom": [[2.89, 8.423, 5.646], [7.888, 6.806, 5.994], [8.286, 2.009, 6.972], [9.665, 8.575, 5.498], [4.387, 8.602, 5.07], [6.826, 9.975, 13.467], [6.776, 9.222, 8.527], [4.253, 3.624, 9.574], [9.291, 6.446, 13.082], [8.072, 8.752, 7.663], [10.122, 6.39, 14.448], [9.713, 6.069, 10.542], [1.938, 3.24, 6.713], [7.234, 10.493, 9.388], [3.519, 6.082, 14.457], [8.608, 5.236, 9.688], [1.843, 8.073, 8.187], [3.144, 2.26, 6.233], [7.05, 4.202, 15.504], [1.388, 6.0, 6.188], [6.416, 10.177, 11.885], [4.971, 0.527, 5.48], [2.179, 9.338, 12.328], [1.742, 9.541, 5.288], [7.125, 5.715, 10.122], [8.966, 5.626, 8.182], [5.946, 1.955, 10.428], [9.201, 2.748, 11.305], [0.643, 9.047, 7.646], [0.4, 2.81, 6.408], [0.785, 1.213, 9.789], [2.182, 4.626, 5.95], [2.026, 8.12, 9.791], [9.502, 3.441, 12.701], [7.006, 9.18, 5.235], [5.868, 2.868, 5.925], [1.496, 6.551, 7.719], [10.315, 5.756, 5.89], [1.372, 8.964, 11.023], [6.154, 8.095, 9.485], [8.16, 8.385, 6.069], [6.955, 0.736, 10.788], [6.201, 2.974, 16.255], [10.125, 0.452, 6.018], [8.85, 5.644, 6.559], [0.183, 2.21, 10.911], [0.329, 9.528, 6.108], [2.351, 1.673, 9.833], [4.987, 1.571, 7.984], [8.274, 1.433, 11.376], [10.51, 8.286, 11.712], [9.874, 1.693, 6.99], [0.66, 10.219, 10.303], [5.391, 6.812, 11.694], [2.157, 7.042, 5.21], [8.556, 3.583, 15.592], [6.588, 7.146, 10.706], [8.722, 3.678, 10.068], [0.542, 5.103, 14.691], [5.635, 9.435, 7.4], [4.702, 1.822, 6.392], [6.578, 3.609, 8.286], [3.113, 8.473, 7.263], [9.353, 7.168, 11.652], [1.25, 5.696, 21.567], [1.97, 3.516, 8.298], [2.66, 3.308, 9.764], [10.328, 1.296, 8.474], [8.047, 4.34, 6.094], [5.468, 2.69, 9.07], [7.188, 3.207, 6.816], [5.518, 9.542, 5.787], [3.097, 1.867, 23.796], [10.096, 0.397, 25.189], [8.336, 7.18, 20.145], [6.592, 1.867, 23.8], [4.842, 4.354, 25.566], [4.848, 6.796, 25.616], [6.929, 5.347, 16.674], [4.848, 9.604, 25.562], [9.051, 6.503, 15.644], [8.328, 5.738, 21.623], [8.291, 8.491, 21.906], [3.178, 9.707, 21.486], [6.559, 8.553, 14.183], [10.071, 4.564, 21.45], [10.094, 4.395, 23.608], [10.091, 7.118, 23.803], [10.102, 9.646, 23.604], [1.356, 0.444, 21.758], [1.349, 9.601, 25.56], [4.907, 6.896, 19.212], [3.094, 4.396, 23.61], [2.915, 4.558, 21.561], [10.095, 1.87, 23.802], [6.808, 4.366, 21.526], [1.443, 8.452, 21.772], [3.095, 7.116, 23.806], [8.343, 4.354, 25.564], [1.474, 5.636, 17.526], [6.599, 7.114, 23.797], [1.384, 1.846, 20.307], [6.159, 3.963, 18.21], [9.988, 5.783, 19.702], [1.349, 1.543, 25.612], [3.098, 0.397, 25.187], [4.749, 1.94, 20.464], [8.341, 6.799, 25.623], [3.15, 0.634, 19.903], [2.422, 3.016, 15.26], [1.364, 1.938, 18.16], [3.101, 9.641, 23.605], [6.595, 5.648, 25.193], [8.343, 2.984, 24.091], [2.978, 3.228, 20.043], [3.509, 6.029, 20.374], [8.192, 3.711, 18.507], [1.328, 3.198, 21.982], [6.594, 0.399, 25.191], [8.344, 8.234, 24.088], [1.567, 8.476, 17.771], [1.342, 4.351, 25.564], [8.349, 9.607, 25.556], [4.847, 8.489, 22.016], [8.566, 1.926, 19.753], [1.344, 8.232, 24.088], [6.501, 8.156, 19.892], [8.241, 0.443, 21.206], [8.415, 3.208, 21.937], [4.843, 1.548, 25.618], [4.844, 2.986, 24.091], [4.848, 8.232, 24.089], [1.339, 6.793, 25.618], [6.595, 9.644, 23.608], [10.09, 5.647, 25.194], [6.473, 9.694, 21.405], [-0.287, 3.098, 20.038], [1.346, 2.985, 24.088], [3.092, 5.646, 25.196], [4.836, 2.421, 18.426], [8.343, 1.547, 25.618], [6.596, 4.392, 23.609], [10.048, 9.824, 21.441], [4.835, 3.544, 21.908], [-0.171, 0.548, 19.78], [6.449, 10.07, 16.815], [1.436, 7.172, 19.723], [3.682, 1.099, 16.563], [3.605, 1.142, 14.376], [6.451, 4.654, 14.095], [0.358, 9.937, 13.877], [2.158, 9.648, 15.281], [6.616, 2.829, 20.171], [0.605, 7.68, 14.571], [7.258, 7.952, 16.294], [8.318, 6.963, 18.138], [9.054, 9.318, 16.39], [4.506, 5.147, 18.006], [2.476, 7.329, 15.948], [2.896, 3.332, 17.357], [9.953, 8.452, 19.926], [7.918, 1.162, 15.802], [5.909, 0.293, 19.726], [3.784, 3.053, 13.121], [4.659, 5.078, 12.866], [4.817, 0.567, 21.938], [1.519, 1.29, 13.357], [7.916, 7.842, 11.376], [-0.252, 0.957, 15.568], [5.974, 0.665, 14.235], [4.59, 10.178, 18.012], [3.554, 8.527, 19.725], [8.646, 1.131, 17.941], [2.204, 4.138, 11.07], [1.247, 3.478, 13.166], [0.217, -0.106, 17.492], [6.352, 5.492, 19.856], [9.53, 5.094, 17.412], [4.757, 7.854, 17.366], [8.4, -0.126, 13.771]]}, "run_times": ["melt and quench of 2 cells with the learned potential PET-MAD, 64 runs (180 atoms): 2,198 to 5,347 s each on 4 vCPUs (AMD EPYC, Intel Xeon).", "r²SCAN relaxation, 127 runs (180 atoms): 214 to 1,680 s each on 16 vCPUs (AMD EPYC, Intel Xeon).", "HSE06 single point, 4 runs (180 atoms): 546 to 1,137 s each on 16 vCPUs (AMD EPYC, Intel Xeon)."]}